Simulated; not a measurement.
{"formula": "Mn9Al2Si8O24(OH)8", "space_group": "P-1", "property": "a calculation that gave no result", "of": {"calculation": "magnetocrystalline anisotropy", "settings": {"functional": "r2SCAN", "self-consistent": false}}, "method": {"name": "magnetocrystalline anisotropy, for the crystal as relaxed in r²SCAN+U (U = 1.7 eV on Mn)", "program": "dft"}, "notes": ["The remaining notes are on the crystal's structure and ground state.", "In our tests on oxides of divalent Mn or Ni, the gap in r²SCAN with a U was mostly too narrow, by up to 1.8 eV.", "r²SCAN+U can choose the wrong magnetic order, or give one to a crystal that really has none."], "caution": "The crystal's structure or ground state is in some doubt; see the notes after the results.", "structure": {"cell": {"a": 7.641, "b": 8.347, "c": 10.38, "alpha": 104.15, "beta": 104.57, "gamma": 93.93}, "sites": [["Mn", "1a", 0, 0, 0], ["Mn", "2i", 0.1203, 0.1635, 0.5568], ["Mn", "2i", 0.1394, 0.3904, 0.0718], ["Mn", "2i", 0.4195, 0.1645, 0.2015], ["Mn", "2i", 0.446, 0.4289, 0.7262], ["Al", "2i", 0.267, 0.7794, 0.1316], ["H", "2i", 0.0221, 0.3254, 0.8074], ["H", "2i", 0.1362, 0.9891, 0.2705], ["H", "2i", 0.3891, 0.5739, 0.9895], ["H", "2i", 0.5007, 0.0159, 0.6264], ["Si", "2i", 0.1797, 0.7429, 0.7991], ["Si", "2i", 0.2062, 0.4321, 0.398], ["Si", "2i", 0.3024, 0.8098, 0.4523], ["Si", "2i", 0.3137, 0.1141, 0.8575], ["O", "2i", 0.011, 0.6284, 0.6754], ["O", "2i", 0.0543, 0.6381, 0.1323], ["O", "2i", 0.1214, 0.7674, 0.9436], ["O", "2i", 0.1396, 0.9252, 0.4421], ["O", "2i", 0.1766, 0.9829, 0.1883], ["O", "2i", 0.1995, 0.9267, 0.7695], ["O", "2i", 0.2275, 0.6322, 0.4673], ["O", "2i", 0.2472, 0.1652, 0.9983], ["O", "2i", 0.2552, 0.2422, 0.7638], ["O", "2i", 0.2734, 0.3442, 0.5199], ["O", "2i", 0.3133, 0.3958, 0.2791], ["O", "2i", 0.3555, 0.5761, 0.0738], ["O", "2i", 0.3651, 0.6622, 0.8054], ["O", "2i", 0.3851, 0.7872, 0.3204], ["O", "2i", 0.4661, 0.8932, 0.5967], ["O", "2i", 0.471, 0.9053, 0.1162]], "relaxed_in": "r²SCAN+U (U = 1.7 eV on Mn)", "starting_structure": "a measured one from the Crystallography Open Database"}, "ground_state": {"method": "r²SCAN+U", "program": "dft", "energy_above_hull_meV_per_atom": 0, "magnetic_order": "ferrimagnetic", "kind_of_order_is_decided_in_this_method": false}, "notes_on_the_results": {"notes": ["The anisotropy is not settled, since the spins' response to spin–orbit coupling comes out unstable. An unstable response may be the method's fault, or the calculated collinear order may be no minimum.", "The remaining notes are on the crystal's structure and ground state.", "The magnetic order is undecided, since the lowest states are too close to rank with confidence."]}, "run_times": {"this_calculation": ["r²SCAN single point with force-theorem magnetic anisotropy, stopped by an error, 3 runs (59 atoms, 18 k-points, spin-polarised): 4.5 to 7.4 min each on 16 vCPUs (AMD EPYC), summing to 17 min."]}}